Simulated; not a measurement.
{"property": "adsorption energy", "adsorbate": "W(CO)6", "adsorbate_name": "hexacarbonyltungsten", "adsorbate_formula": "C6O6W", "surface": "bare MgO(100)", "series": ["Adsorption of compounds of W on bare MgO(100), changing the ligands", "Adsorption of W(CO)6 on bare oxides, changing the oxide"], "definition": "The energy of the slab with one adsorbate, less those of the relaxed clean slab and the free adsorbate, so that a negative one means binding. It has no zero-point, thermal or spin–orbit term.", "method": "Plane-wave PAW DFT, with a dipole correction and Gaussian smearing of 0.01 eV, extrapolated to none. r²SCAN+rVV10 relaxed the slabs at a cutoff of 570 eV with the Γ point. rev-vdW-DF2, RPBE-D3, HSE06-D3 and ωB97M-V are self-consistent single points on those structures, at 510 eV (570 for ωB97M-V). D3 is the dftd3 library's, with zero damping for RPBE and Becke–Johnson damping for HSE06. The free adsorbate is in a box, at Γ, relaxed from a conformer that the learned potential OrbMol chose. The DFT code's cutoffs are the middle of a smooth edge, and its single points have its search for lower electronic states. The slab's runs have no spin, and that with the adsorbate was tested for a magnetic state.", "slab": "The slab was cut from the bulk crystal, with 3 planes, of which the lowest is held. Its back is bare and relaxed. Its cell has 48 Mg and 48 O, and one adsorbate on one side, which is 0.71 per nm².", "search": "The learned potential PET-MAD with D3 and another learned potential proposed poses from 240 starts and 64 further moves. DFT took a few steps in 10 trials, and went on to relax 4. The search was for the whole molecule, and didn't look for its reactions, whose products may lie much lower. Starts were put in contact, so a barrier may lie between the gas and a structure here.", "known_errors": "Against 25 measured energies of small molecules on bare MgO, TiO₂ and ZnO, r²SCAN+rVV10 passed our check. It missed them by 0.12 eV on average (20% of their mean), always binding too strongly, and changes between like cases by 0.08 eV (23%). The other methods' errors in the energies were 9% in rev-vdW-DF2, 17% in RPBE-D3, 24% in HSE06-D3 and 19% in ωB97M-V. None of those adsorbates had W, so this case counts as unchecked. In 76 adsorptions of molecules on silicon and, less often, its oxide and nitride, mostly weak ones, the mean differences from our values corrected to CCSD(T) were 8% (0.05 eV) for r²SCAN+rVV10, 10% for rev-vdW-DF2, 12% for ωB97M-V, 15% for RPBE-D3 and 17% for HSE06-D3. In 70 random cases, two searches that were at least as thorough as this one differed by over 0.05 eV in five (by up to 1.2 eV, or about 50%), and in a sixth only one of them found a minimum with the molecule whole. So a lower structure is missed in a few per cent or more. In 25 cases, 1.3 to 2 times the area moved the energy by 0.02 eV on average (1%), and 0.19 at most. In 27 cases on nine crystalline faces, a slab half as thick again moved it by 0.01 eV on average (1%) and 0.08 at most, but on rutile TiO₂(110) the thickness moved it by up to 0.3 eV (12%).", "adsorption_energy_eV": {"r²SCAN+rVV10": -0.62, "rev-vdW-DF2": -0.28, "RPBE-D3": -0.22, "HSE06-D3": -0.89, "ωB97M-V": -0.5}, "agreement": "The 5 functionals agree on the sign. They span 0.67 eV, or 108% of r²SCAN+rVV10's value.", "in_r²SCAN+rVV10": {"geometry": {"about": "A bond here is a distance within 0.4 Å of the sum of two covalent radii, or 0.3 Å with H.", "binding": "1 of its C is bonded to 1 O of the surface; 3 of its O are each bonded to 1 Mg of the surface; its W is bonded to 1 Mg of the surface.", "bonds_to_the_surface": {"adsorbate C (which had bonds to 1 O and 1 W) to surface O (which had bonds to 5 Mg)": {"ang": [1.41], "bond_index_ICOBI": [1.04]}, "adsorbate O (which had bonds to 1 C) to surface Mg (which had bonds to 5 O)": {"ang": [2.1, 2.35, 2.36], "bond_index_ICOBI": [0.12, 0.07, 0.07]}, "adsorbate W (which had bonds to 6 C) to surface Mg (which had bonds to 5 O)": {"ang": [3.4], "bond_index_ICOBI": [null]}}, "height_of_its_lowest_C_over_the_outermost_Mg_and_O_ang": 1.72, "its_most_changed_bonds_free_and_adsorbed_ang": {"W–C": [[2.048, 2.275], [2.048, 2.004], [2.048, 2.006], [2.048, 2.011]], "C–O": [[1.142, 1.238], [1.142, 1.165], [1.142, 1.164], [1.142, 1.148]]}, "angles_free_and_adsorbed_deg": {"at its bonded C": [[179.9], [121.6]]}, "largest_move_in_the_slab_but_for_H_ang": {"O": 0.35}, "shortest_distance_to_its_periodic_images_ang": 6.21}, "parts_of_the_energy_eV": {"straining_the_slab": 1.14, "straining_the_adsorbate": 1.73, "between_its_periodic_images_without_the_slab": 0.0, "joining_the_two_in_those_shapes": -3.49}, "rVV10's_term_within_the_whole_eV": -0.52, "bader_charges_e": {"net_on_the_adsorbate's_atoms": -0.45, "at_its_closest_bonds_before_and_after": {"adsorbate C (which had bonds to 1 O and 1 W)": [0.9, 1.08], "surface O (which had bonds to 5 Mg)": [-1.74, -1.45], "adsorbate O (which had bonds to 1 C)": [-1.17, -1.3], "adsorbate W (which had bonds to 6 C)": [1.63, 1.59]}}, "dipole_of_the_free_adsorbate_debye": 0.0, "shift_of_the_vacuum_level_on_adsorption_eV": 1.07, "other_relaxed_structures": [{"binding": "Its O is near enough to the surface's Mg for a long or partial bond.", "closest_bonds": ["adsorbate O (which had bonds to 1 C) to surface Mg (which had bonds to 5 O), 2.58 Å"], "energy_from_the_same_zero_eV": -0.52}], "structure": {"about": "In Å, from the slab's nearest atom, with z along the outward normal.", "cell_ang": [[11.866, 0.0, 0.0], [0.0, 11.866, 0.0], [0.0, 0.0, 25.0]], "adsorbate": ["W 0.97 0.99 3.00", "C 0.99 2.87 2.33", "O 1.14 3.99 2.01", "C 1.68 1.71 4.73", "O 2.07 2.11 5.74", "C 2.86 0.98 2.34", "O 3.97 1.13 2.03", "C -0.96 1.24 3.69", "O -2.03 1.43 4.05", "C -0.16 -0.16 1.39", "O -1.01 -1.01 1.67", "C 1.18 -0.93 3.74", "O 1.35 -1.99 4.13"], "nearest_atoms_of_the_slab": ["O 0.00 0.00 0.00", "Mg -1.66 -1.66 -0.21", "Mg 1.39 4.38 -0.29", "Mg 4.38 1.39 -0.29", "Mg -1.66 1.50 -0.37", "Mg 1.50 -1.66 -0.37", "Mg 1.47 1.47 -0.33", "O 2.87 -0.12 -0.37", "O -0.12 2.87 -0.37", "O -0.06 -3.04 -0.35", "O -3.04 -0.06 -0.35", "O 2.89 2.89 -0.35", "O -0.10 5.85 -0.35", "O 5.85 -0.10 -0.35", "O 2.88 5.85 -0.34", "O 5.85 2.88 -0.34", "O -3.08 -3.08 -0.33", "Mg 4.38 -1.57 -0.38", "Mg -1.57 4.38 -0.38"]}}, "orbital_levels_from_the_vacuum_eV": {"about": "A thin slab's edges differ from a thick crystal's, and may be those of either face. An empty level within 1.2 eV of the vacuum is left out.", "r²SCAN+rVV10": {"clean_slab_over_the_whole_zone": {"highest_filled": -5.45, "lowest_empty": -1.36}, "free_adsorbate": {"highest_filled": -6.6, "lowest_empty": -2.74}, "with_the_adsorbate_on_the_mesh": {"highest_filled": -6.12, "lowest_empty": -2.84, "shares_of_those_on_the_adsorbate": [0.9, 0.95]}}, "HSE06": {"clean_slab_over_the_whole_zone": {"highest_filled": -6.1, "lowest_empty": -1.22}, "free_adsorbate": {"highest_filled": -6.92, "lowest_empty": -2.38}, "with_the_adsorbate_on_the_mesh": {"highest_filled": -6.45, "lowest_empty": -2.48, "shares_of_those_on_the_adsorbate": [0.92, 0.95]}}}, "runs_below": "They are those on the slab with its adsorbate, and any that ran out of memory. The references' had like inputs, and are left out with their warnings. The first steps were stopped after six on purpose, which the DFT code can call a failure.", "run_times": ["relaxations with a learned potential, and not DFT (109 atoms): 44 s on one shared H100.", "search for poses with the learned potential PET-MAD-S 1.6.0 and D3 (109 atoms): 856 s on 16 vCPUs (Intel Xeon).", "r²SCAN+rVV10 first steps from several poses in the DFT code, 3 runs (109 atoms): 151 to 405 s each on 8 vCPUs (AMD EPYC, Intel Xeon).", "r²SCAN+rVV10 relaxation, 4 runs (109 atoms): 37 to 242 s each on 8 vCPUs (AMD EPYC).", "r²SCAN+rVV10 single point, 2 runs (109 atoms): 159 to 576 s each on 8 vCPUs (AMD EPYC, Intel Xeon).", "rev-vdW-DF2 and RPBE single points (109 atoms): 57 s on 8 vCPUs (AMD EPYC).", "HSE06 single point (109 atoms): 332 s on 8 vCPUs (AMD EPYC).", "ωB97M-V single point (109 atoms): 1,310 s on 8 vCPUs (AMD EPYC)."]}